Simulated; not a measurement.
{"formula": "Sr2Au3", "space_group": "Immm", "property": "Mössbauer parameters", "of": {"nucleus": "197Au"}, "method": {"name": "r²SCAN", "program": "dft", "known_error": "Those of linear gold(I) were 11 to 38% too small, and those of square-planar gold(III) up to 1.9 mm/s off, most of all where the measured one is near zero."}, "notes": ["Spin–orbit coupling is left out, which can move the gradients at and beside Au. In our tests it moved some heavy elements' by next to nothing, and Bi's in Bi₂Se₃ by over half.", "The line was fitted to shifts from −1.47 to +2.45 mm/s, so one outside that range may be further off."], "values": {"sites": {"Au1": {"isomer_shift_mm_per_s": null, "quadrupole_splitting_mm_per_s": 2.99, "Vzz_1e21_V_per_m2": 27.1, "asymmetry": 0.5, "Vzz_axis": "along c"}, "Au2": {"isomer_shift_mm_per_s": null, "quadrupole_splitting_mm_per_s": 3.25, "Vzz_1e21_V_per_m2": 30.2, "asymmetry": 0.33, "Vzz_axis": "along c"}}}, "structure": {"cell": {"a": 4.393, "b": 6.801, "c": 8.749}, "sites": [["Sr", "4i", 0, 0, 0.2832], ["Au", "2b", 0, 0.5, 0.5], ["Au", "4g", 0, 0.2899, 0]], "relaxed_in": "r²SCAN", "starting_structure": "a calculated one from the Open Quantum Materials Database"}, "ground_state": {"method": "r²SCAN", "program": "dft", "energy_above_hull_meV_per_atom": 35, "magnetic_order": "none"}, "notes_on_the_results": {"notes": ["The parameters are for atoms at rest. Velocities are for the γ ray of 77.3 keV. The splitting has the sign of eQVzz, for the ground level's tabulated quadrupole moment Q of +547 mb (Stone, IAEA, INDC(NDS)-0833, 2021). A site's number counts its element's sites in the structure's order.", "At Au1 the isomer shift comes out as +4.23 mm/s.", "At Au2 the isomer shift comes out as +6.00 mm/s.", "By Löwdin's projections in the DFT code, Au1's d orbitals hold 9.73 electrons, and dxy + dx²−y² − (dxz + dyz)/2 − dz² is 0.00, with z along the axis of Vzz; Au2's d orbitals hold 9.71 electrons, and dxy + dx²−y² − (dxz + dyz)/2 − dz² is +0.02, with z along the axis of Vzz. These counts move charge from anions to cations, so they compare only between sites with like neighbours, and to about 0.03 electron. A positive imbalance makes Vzz more positive, but uneven p orbitals, which aren't counted, often outweigh it.", "The isomer shift is against a source in Pt, from the density at the nucleus by a straight line that is fitted to the measured shifts of 12 sites. It misses those by nearly a fifth of their range, so the shift isn't given as a value.", "The remaining notes are on the crystal's structure and ground state.", "Another structure of this formula, one from Alexandria in space group Cmcm, lies 24 meV per atom below the crystal."]}, "run_times": {"this_property": ["r²SCAN single point with electric field gradients (5 atoms, 3,200 k-points): 1.9 min on 4 vCPUs (Intel Xeon).", "r²SCAN single point with electric field gradients on a coarser k-mesh as a check (5 atoms, 1,536 k-points): 39 s on 4 vCPUs (Intel Xeon).", "r²SCAN single point (5 atoms, 720 k-points): 16 s on 4 vCPUs (AMD EPYC).", "Together these used 11 vCPU-minutes."]}}